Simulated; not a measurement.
{"formula": "C20H28Br2N8", "space_group": "P-1", "property": "refractive index and optical absorption", "method": {"name": "r²SCAN+rVV10 by independent particles, moved to HSE06's gap, without excitons, local fields, phonons or spin–orbit coupling", "program": "dft", "known_error": "In our tests on three crystals of molecules or rare-gas atoms the refractive index was 6 to 9% too high, partly because their relaxed cells are denser than the measured ones."}, "notes": ["Local fields, which are strong in a molecule or a molecular ion, would lower the index most along its bonds, and can halve the birefringence.", "The onsets rest on HSE06's gap, which is too narrow in such crystals, and leave out excitons, which lower a real edge and so take back much of that error, or reverse it. In our two tests, that gap lay 0.3 and 0.4 eV above the measured edge of absorption.", "Coordinates of k are in the reciprocal axes of the conventional cell.", "The remaining notes are on the crystal's structure and ground state.", "In a crystal of molecules, the gap in r²SCAN+rVV10 was typically 35 to 45% narrower than by G₀W₀ in our tests."], "values": {"refractive_index_at_long_wavelengths": 1.77, "electronic_permittivity": 3.12, "refractive_index_at_589_nm": 1.81, "refractive_index_at_589_nm_by_polarisation": {"at 41° from a": 1.6, "at 25° from b": 1.81, "at 49° from a": 2.0}, "birefringence_at_long_wavelengths": 0.342, "birefringence_at_589_nm": 0.404, "abbe_number": 20, "onset_of_direct_absorption_at_1_per_μm_eV": 3.81, "onset_above_band_gap_eV": 0.03, "onset_of_direct_absorption_at_10_per_μm_eV": 3.83, "direct_absorption_at_589_nm_per_μm": 0, "efficiency_of_an_ideal_solar_cell_0.5_μm_thick_by_direct_absorption_percent": 0.2}, "structure": {"cell": {"a": 4.476, "b": 5.608, "c": 21.523, "alpha": 86.76, "beta": 84.84, "gamma": 80}, "sites": [["C", "2i", 0.009, 0.2148, 0.4642], ["C", "2i", 0.0265, 0.3223, 0.1654], ["C", "2i", 0.0595, 0.7588, 0.2973], ["C", "2i", 0.0747, 0.3601, 0.7532], ["C", "2i", 0.119, 0.0022, 0.0867], ["C", "2i", 0.1643, 0.4575, 0.212], ["C", "2i", 0.2061, 0.792, 0.4857], ["C", "2i", 0.2182, 0.006, 0.4497], ["C", "2i", 0.2623, 0.1274, 0.1335], ["C", "2i", 0.4503, 0.0096, 0.398], ["H", "2i", 0.0135, 0.3807, 0.4361], ["H", "2i", 0.0483, 0.122, 0.0471], ["H", "2i", 0.0716, 0.0808, 0.8929], ["H", "2i", 0.0776, 0.5494, 0.8701], ["H", "2i", 0.157, 0.7612, 0.81], ["H", "2i", 0.1791, 0.6225, 0.3287], ["H", "2i", 0.2141, 0.8793, 0.2775], ["H", "2i", 0.1809, 0.2194, 0.7856], ["H", "2i", 0.253, 0.4539, 0.7307], ["H", "2i", 0.2762, 0.3276, 0.2461], ["H", "2i", 0.3417, 0.5483, 0.1875], ["H", "2i", 0.3599, -0.0052, 0.1687], ["H", "2i", 0.3677, 0.6311, 0.4735], ["H", "2i", 0.4486, 0.2096, 0.1099], ["N", "2i", 0.1808, 0.0928, 0.665], ["N", "2i", 0.2818, 0.8623, 0.6797], ["N", "2i", 0.3397, 0.1822, 0.6175], ["N", "2i", 0.4839, 0.2062, 0.3601], ["Br", "2i", 0.4073, 0.7303, 0.0497]], "relaxed_in": "r²SCAN+rVV10", "starting_structure": "a measured one from the Crystallography Open Database"}, "ground_state": {"method": "r²SCAN+rVV10", "program": "dft", "energy_above_hull_meV_per_atom": 238, "magnetic_order": "none"}, "notes_on_the_results": {"notes": ["Every transition is moved up by 0.70 eV, which makes the least direct gap 3.81 eV, as in HSE06. The band gap in HSE06 is 3.78 eV, and without phonons nothing is absorbed between the two.", "The transition across r²SCAN+rVV10's least direct gap, at the zone-boundary point k = (0.5, 0.5, 0.5), is allowed: its Kane energy 2|p|²/m is 2.30 eV, as a mean over polarisations.", "Some polarisation reaches 1 per μm at 3.81 eV, and at 4.71 eV all of them do, a spread of 0.90 eV. The first polarisation lies at 38° from a and the last at 35° from c, 87° apart.", "Up to 11 eV, the mean ε₂, smoothed by 0.1 eV, has 6 peaks, of which the lowest in energy and the most prominent are 1.7 at 4.0 eV, 2.2 at 4.5 eV, 1.6 at 5.6 eV and 1.8 at 7.0 eV.", "The remaining notes are on the crystal's structure and ground state.", "Its volume ends 5% smaller than in the measured structure from which it began. The calculation leaves out thermal and zero-point expansion."]}, "run_times": {"this_property": ["HSE06 single point with band energies (58 atoms, 18 k-points, bands at 6 k-points): 35 s on 32 vCPUs (Intel Xeon).", "r²SCAN+rVV10 single point with independent-particle optics (58 atoms, 36 k-points, 214 bands, k·p interpolation between the k-points): 82 s on 16 vCPUs (Intel Xeon).", "r²SCAN+rVV10 single point with independent-particle optics (58 atoms, 36 k-points, 1 k-point for the optics, 80 empty bands): 44 s on 16 vCPUs (Intel Xeon).", "Together these used 52 vCPU-minutes."]}}